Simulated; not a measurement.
{"series": "Core levels of the products of the adsorption of W(CO)6 on metals with adsorbed O", "what_changes": "the metal, with its usual cover of O", "about": "These values are gathered from the members' own records, and the series may have further members that aren't given here. A pair of members is compared in the methods that have both. The methods disagree on it if two put it in opposite orders, each by more than any stated margin, and it's otherwise too close to tell if one is within that margin. Signs are counted likewise. A percentage is null where the mean size is within the margin. Agreement between methods doesn't show that they're right.", "quantities": [{"quantity": "W 4f7/2 binding energy from the Fermi level, in eV", "methods_and_checks": ["Plane-wave PAW DFT in VASP 6.6.1, as the difference of total energies with and without a core hole, corrected on a surface for the hole's periodic images. Each functional takes the same structure, which r²SCAN+rVV10 in our DFT code relaxed, mostly from a learned potential's proposal. Each element's binding energies are tied to one measured line, so the functionals' agreement on their size shows little, and it's their changes between members that test them. The runs have a frozen core, and on our test molecules r²SCAN's 2p shifts of Al, Si, P and S were on average 6 to 7% larger than all-electron PySCF's, by up to 0.6 eV, and some metals' were off by as large a share or more. A small shift whose initial- and final-state parts nearly cancel can be off by a larger one. A member with unlike atoms of an element gives the sort that its note names. Unless the quantity names an element, that atom can be of another element from one member to the next, as the one that binds comes first. Outside metals each face has its own zero, its vacuum level, so a change of binding energy between faces includes that of their potentials, and spectra wouldn't show it as it stands. Members can differ in their site and coverage, and their own records have the known errors."], "members": [{"member": "Mo(110), with half a layer of O in threefold hollows (2×1)", "note": "4f7/2 of W in C5O5W, bonded to 5 C, and to O of the surface; its sort is unchecked against measurements", "r²SCAN": 31.5, "RPBE": 31.5, "PBEsol": 31.45}, {"member": "Ru(0001), with a quarter layer of O in hcp hollows (2×2)", "note": "4f7/2 of W in C5O5W, bonded to 5 C, and to 3 Ru of the surface; its sort is unchecked against measurements", "r²SCAN": 31.06, "RPBE": 31.08, "PBEsol": 31.06}, {"member": "Ir(111), with a quarter layer of O in fcc hollows (2×2)", "note": "4f7/2 of W in C4O4W, bonded to 4 C, and to O and 2 Ir of the surface; its sort is unchecked against measurements", "r²SCAN": 31.01, "RPBE": 31.05, "PBEsol": 31.02}], "agreement": {"margin": 0.1, "all methods": {"on_each_member's_sign": {"agree": 3, "disagree": 0}, "on_each_pair's_order": {"agree": 2, "disagree": 0, "too_close_to_tell": 1}}, "RPBE against r²SCAN": {"on_each_member's_sign": {"agree": 3, "disagree": 0}, "on_each_pair's_order": {"agree": 2, "disagree": 0, "too_close_to_tell": 1}, "mean_difference": 0.02, "mean_absolute_difference_as_percent_of_the_mean_size": 0.1, "mean_absolute_difference_in_changes_between_members_as_percent_of_their_mean_size": 8.2}, "PBEsol against r²SCAN": {"on_each_member's_sign": {"agree": 3, "disagree": 0}, "on_each_pair's_order": {"agree": 2, "disagree": 0, "too_close_to_tell": 1}, "mean_difference": -0.0133, "mean_absolute_difference_as_percent_of_the_mean_size": 0.1, "mean_absolute_difference_in_changes_between_members_as_percent_of_their_mean_size": 12.2}}}, {"quantity": "O 1s binding energy from the Fermi level, in eV", "methods_and_checks": ["Plane-wave PAW DFT in VASP 6.6.1, as the difference of total energies with and without a core hole, corrected on a surface for the hole's periodic images. Each functional takes the same structure, which r²SCAN+rVV10 in our DFT code relaxed, mostly from a learned potential's proposal. Each element's binding energies are tied to one measured line, so the functionals' agreement on their size shows little, and it's their changes between members that test them. The runs have a frozen core, and on our test molecules r²SCAN's 2p shifts of Al, Si, P and S were on average 6 to 7% larger than all-electron PySCF's, by up to 0.6 eV, and some metals' were off by as large a share or more. A small shift whose initial- and final-state parts nearly cancel can be off by a larger one. A member with unlike atoms of an element gives the sort that its note names. Unless the quantity names an element, that atom can be of another element from one member to the next, as the one that binds comes first. Outside metals each face has its own zero, its vacuum level, so a change of binding energy between faces includes that of their potentials, and spectra wouldn't show it as it stands. Members can differ in their site and coverage, and their own records have the known errors."], "members": [{"member": "Mo(110), with half a layer of O in threefold hollows (2×1)", "note": "1s of O in C5O5W, bonded to C, and to Mo of the surface; its sort is unchecked against measurements", "r²SCAN": 532.33, "RPBE": 532.24, "PBEsol": 532.36}, {"member": "Ru(0001), with a quarter layer of O in hcp hollows (2×2)", "note": "1s of O in C5O5W, bonded to C, and to Ru of the surface; its sort is unchecked against measurements", "r²SCAN": 531.33, "RPBE": 531.33, "PBEsol": 531.47}, {"member": "Ir(111), with a quarter layer of O in fcc hollows (2×2)", "note": "1s of O in C4O4W, bonded to C; the mean of 1 at 530.70 and 3 at 531.74 in r²SCAN; its sort is unchecked against measurements", "r²SCAN": 531.48, "RPBE": 531.46, "PBEsol": 531.56}], "agreement": {"margin": 0.1, "all methods": {"on_each_member's_sign": {"agree": 3, "disagree": 0}, "on_each_pair's_order": {"agree": 2, "disagree": 0, "too_close_to_tell": 1}}, "RPBE against r²SCAN": {"on_each_member's_sign": {"agree": 3, "disagree": 0}, "on_each_pair's_order": {"agree": 3, "disagree": 0}, "mean_difference": -0.0367, "mean_absolute_difference_as_percent_of_the_mean_size": 0.0, "mean_absolute_difference_in_changes_between_members_as_percent_of_their_mean_size": 9.0}, "PBEsol against r²SCAN": {"on_each_member's_sign": {"agree": 3, "disagree": 0}, "on_each_pair's_order": {"agree": 2, "disagree": 0, "too_close_to_tell": 1}, "mean_difference": 0.0833, "mean_absolute_difference_as_percent_of_the_mean_size": 0.0, "mean_absolute_difference_in_changes_between_members_as_percent_of_their_mean_size": 11.0}}}, {"quantity": "C 1s binding energy from the Fermi level, in eV", "methods_and_checks": ["Plane-wave PAW DFT in VASP 6.6.1, as the difference of total energies with and without a core hole, corrected on a surface for the hole's periodic images. Each functional takes the same structure, which r²SCAN+rVV10 in our DFT code relaxed, mostly from a learned potential's proposal. Each element's binding energies are tied to one measured line, so the functionals' agreement on their size shows little, and it's their changes between members that test them. The runs have a frozen core, and on our test molecules r²SCAN's 2p shifts of Al, Si, P and S were on average 6 to 7% larger than all-electron PySCF's, by up to 0.6 eV, and some metals' were off by as large a share or more. A small shift whose initial- and final-state parts nearly cancel can be off by a larger one. A member with unlike atoms of an element gives the sort that its note names. Unless the quantity names an element, that atom can be of another element from one member to the next, as the one that binds comes first. Outside metals each face has its own zero, its vacuum level, so a change of binding energy between faces includes that of their potentials, and spectra wouldn't show it as it stands. Members can differ in their site and coverage, and their own records have the known errors."], "members": [{"member": "Mo(110), with half a layer of O in threefold hollows (2×1)", "note": "1s of C in CO, bonded to O, and to 3 Mo of the surface; its sort is unchecked against measurements", "r²SCAN": 285.12, "RPBE": 285.03, "PBEsol": 285.25}, {"member": "Ru(0001), with a quarter layer of O in hcp hollows (2×2)", "note": "1s of C in C5O5W, bonded to O and W, and to 3 Ru of the surface; its sort is unchecked against measurements", "r²SCAN": 285.38, "RPBE": 285.35, "PBEsol": 285.57}, {"member": "Ir(111), with a quarter layer of O in fcc hollows (2×2)", "note": "1s of C in CO, bonded to O, and to Ir of the surface; its sort is unchecked against measurements", "r²SCAN": 286.11, "RPBE": 285.92, "PBEsol": 286.12}], "agreement": {"margin": 0.1, "all methods": {"on_each_member's_sign": {"agree": 3, "disagree": 0}, "on_each_pair's_order": {"agree": 3, "disagree": 0}}, "RPBE against r²SCAN": {"on_each_member's_sign": {"agree": 3, "disagree": 0}, "on_each_pair's_order": {"agree": 3, "disagree": 0}, "mean_difference": -0.103, "mean_absolute_difference_as_percent_of_the_mean_size": 0.0, "mean_absolute_difference_in_changes_between_members_as_percent_of_their_mean_size": 16.2}, "PBEsol against r²SCAN": {"on_each_member's_sign": {"agree": 3, "disagree": 0}, "on_each_pair's_order": {"agree": 3, "disagree": 0}, "mean_difference": 0.11, "mean_absolute_difference_as_percent_of_the_mean_size": 0.0, "mean_absolute_difference_in_changes_between_members_as_percent_of_their_mean_size": 18.2}}}, {"quantity": "shift from the substrate's own line, of a surface atom that the species has changed, in eV", "methods_and_checks": ["Plane-wave PAW DFT in VASP 6.6.1, as the difference of total energies with and without a core hole, corrected on a surface for the hole's periodic images. Each functional takes the same structure, which r²SCAN+rVV10 in our DFT code relaxed, mostly from a learned potential's proposal. Each element's binding energies are tied to one measured line, so the functionals' agreement on their size shows little, and it's their changes between members that test them. The runs have a frozen core, and on our test molecules r²SCAN's 2p shifts of Al, Si, P and S were on average 6 to 7% larger than all-electron PySCF's, by up to 0.6 eV, and some metals' were off by as large a share or more. A small shift whose initial- and final-state parts nearly cancel can be off by a larger one. A member with unlike atoms of an element gives the sort that its note names. Unless the quantity names an element, that atom can be of another element from one member to the next, as the one that binds comes first. Outside metals each face has its own zero, its vacuum level, so a change of binding energy between faces includes that of their potentials, and spectra wouldn't show it as it stands. Members can differ in their site and coverage, and their own records have the known errors."], "members": [{"member": "Mo(110), with half a layer of O in threefold hollows (2×1)", "note": "3d5/2 of surface Mo bonded to O and 10 Mo, and to C of the species; its sort is unchecked against measurements", "r²SCAN": 0.16, "RPBE": 0.12, "PBEsol": 0.11}, {"member": "Ru(0001), with a quarter layer of O in hcp hollows (2×2)", "note": "3d5/2 of surface Ru bonded to 9 Ru, and to C of the species; its sort is unchecked against measurements", "r²SCAN": -0.19, "RPBE": -0.18, "PBEsol": -0.19}, {"member": "Ir(111), with a quarter layer of O in fcc hollows (2×2)", "note": "4f7/2 of surface Ir bonded to 9 Ir, and to C of the species; the mean of 1 at -0.28 and 2 at 0.21 in r²SCAN; its sort is unchecked against measurements", "r²SCAN": 0.05, "RPBE": 0.03, "PBEsol": 0.01}], "agreement": {"margin": 0.1, "all methods": {"on_each_member's_sign": {"agree": 2, "disagree": 0, "too_close_to_tell": 1}, "on_each_pair's_order": {"agree": 2, "disagree": 0, "too_close_to_tell": 1}}, "RPBE against r²SCAN": {"on_each_member's_sign": {"agree": 2, "disagree": 0, "too_close_to_tell": 1}, "on_each_pair's_order": {"agree": 2, "disagree": 0, "too_close_to_tell": 1}, "mean_difference": -0.0167, "mean_absolute_difference_as_percent_of_the_mean_size": 17.5, "mean_absolute_difference_in_changes_between_members_as_percent_of_their_mean_size": 14.3}, "PBEsol against r²SCAN": {"on_each_member's_sign": {"agree": 2, "disagree": 0, "too_close_to_tell": 1}, "on_each_pair's_order": {"agree": 2, "disagree": 0, "too_close_to_tell": 1}, "mean_difference": -0.03, "mean_absolute_difference_as_percent_of_the_mean_size": 22.5, "mean_absolute_difference_in_changes_between_members_as_percent_of_their_mean_size": 14.3}}}]}